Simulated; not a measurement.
{"formula": "MnSb2H4F16", "space_group": "P-1", "property": "effective masses", "method": {"name": "r²SCAN+U+rVV10 without spin–orbit coupling or phonons, as the bare bands' conductivity masses, averaged over each edge's carriers at 300 K", "program": "The DFT code and BoltzTraP2 26.3.1"}, "notes": ["A carrier's mass is the harmonic mean over directions.", "The distance to the next band is the least at one k-point, among the states within 0.1 eV of the edge.", "A density-of-states mass is that of one band with both spins which would hold as many carriers.", "The moments are held in their order, which a real crystal may have lost at 300 K. Another order, even of nearly the same energy, can halve or double a heavy mass.", "Values are capped at 50 mₑ. A heavier mass is only rough, and the interpolation's noise can make it far too light.", "These masses can depend strongly on the U, and with the same U two codes differed by a quarter in one of our tests. Real carriers in such a crystal may hop as small polarons, which are left out.", "Coordinates of k are in the reciprocal axes of the conventional cell.", "The remaining notes are on the crystal's structure and ground state.", "In our tests on five chlorides and bromides, the gap in r²SCAN with a U was up to 1.5 eV too narrow. We have tested no fluoride, whose gap may be several eV too narrow.", "r²SCAN+U+rVV10 can choose the wrong magnetic order, or give one to a crystal that really has none."], "caution": "Some of these results are doubtful; see the notes after them.", "structure": {"cell": {"a": 5.049, "b": 5.874, "c": 9.14, "alpha": 89.61, "beta": 91.03, "gamma": 91.38}, "sites": [["Mn", "1a", 0, 0, 0], ["Sb", "2i", 0.4814, 0.7346, 0.7381], ["H", "2i", 0.061, 0.7416, 0.2426], ["H", "2i", 0.0243, 0.748, 0.4625], ["F", "2i", 0.087, 0.2511, 0.6229], ["F", "2i", 0.1416, 0.7524, 0.146], ["F", "2i", 0.1695, 0.7434, 0.6185], ["F", "2i", 0.2174, 0.2452, 0.1275], ["F", "2i", 0.3269, 0.9657, 0.8599], ["F", "2i", 0.321, 0.5196, 0.8614], ["F", "2i", 0.3556, 0.4887, 0.3704], ["F", "2i", 0.3594, 0.0305, 0.37]], "relaxed_in": "r²SCAN+U+rVV10 (U = 1.7 eV on Mn)", "starting_structure": "a guess, made by putting other elements into another crystal's structure, and relaxing or resizing it with learned potentials"}, "values": {"electron_mass_mₑ": 0.86, "electron_masses_by_direction_mₑ": {"at 18° from the normal to the ab plane": 0.81, "at 15° from [1−10]": 0.88, "at 29° from [110]": 0.91}, "electron_density_of_states_mass_mₑ": 0.55, "effective_density_of_conduction_states_at_300_K_per_cm3": 1e+19, "conduction_bottom_at": "Γ", "distance_to_the_next_conduction_band_of_its_spin_eV": 0.77, "distance_to_the_conduction_bottom_of_the_other_spin_eV": 0.07, "hole_mass_mₑ": "over 50", "hole_masses_by_direction_mₑ": {"at 2° from the normal to the bc plane": 42, "at 2° from b": 45, "along c": "over 50"}, "hole_density_of_states_mass_mₑ": 13, "effective_density_of_valence_states_at_300_K_per_cm3": 1.2e+21, "valence_top_at": "zone-boundary point k = (0.5, 0, −0.5)", "distance_to_the_next_valence_band_of_its_spin_eV": 0.14, "distance_to_the_valence_top_of_the_other_spin_eV": 2.35}, "ground_state": {"method": "r²SCAN+U+rVV10", "program": "dft", "energy_above_hull_meV_per_atom": 0, "magnetic_order": "ferromagnetic", "kind_of_order_is_decided_in_this_method": false}, "notes_on_the_results": {"notes": ["Holes, whose edge lies at the zone-boundary point k = (0.5, 0, −0.5): 41.7 mₑ at 2° from the normal to the bc plane, 45.4 at 2° from b and 1500 along c, with a harmonic mean of 64. Their density-of-states mass, that of one band with both spins which would hold as many carriers as all their valleys do, is 13.1 mₑ. At the edge's own wavevector, the next band of its spin lies 0.32 eV lower. Among the states within 0.1 eV of the edge, that vertical distance falls to about 0.14 eV. The other spin's edge lies about 2.35 eV lower.", "The remaining notes are on the crystal's structure and ground state.", "The magnetic order is undecided, since the lowest states are too close to rank with confidence.", "The gap depends on the order: in r²SCAN+U+rVV10 and on the same k-points, another state, with opposed spins and no net moment, has a gap that is 0.06 eV wider."], "on_the_method": {"known_error": "We have no test on magnets or on bands as narrow as its holes', whose masses depend strongly on the functional and the U, and whose real carriers often hop as small polarons."}}, "run_times": {"this_property": ["r²SCAN+U+rVV10 single point with band energies, 5 runs (23 atoms, 160 k-points, spin-polarised): from 36 s to 81 s (both of those: bands at 320 k-points) on 16 vCPUs, summing to 5.1 min.", "BoltzTraP2, band interpolation and Boltzmann transport (23 atoms, 4 bands, 499 irreducible k-points): 5 s on 4 vCPUs (AMD EPYC).", "Together these used 82 vCPU-minutes."]}}